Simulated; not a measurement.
{"formula": "Cd4SeS3", "space_group": "Pmn2_1", "property": "refractive index and optical absorption", "method": {"name": "r²SCAN+rVV10 by independent particles, moved to HSE06's gap, without excitons, local fields, phonons or spin–orbit coupling", "program": "dft", "known_error": "In our tests on 54 crystals with direct gaps over 1.2 eV, it missed the refractive index measured below the gap by 3% on average, while Abbe numbers were about a quarter too high, and absorption near the edge was often only half the measured."}, "notes": ["The onsets share the error of HSE06's gap. In our tests on 150 semiconductors to which it gave 1 to 4 eV, HSE06 missed the measured gap by 0.3 eV on average, and was up to about 1 eV too narrow in ionic ones.", "The remaining notes are on the crystal's structure and ground state.", "The gap in r²SCAN+rVV10 is typically 20 to 30% too narrow, by our tests."], "caution": "Some of these results are doubtful; see the notes after them.", "structure": {"cell": {"a": 8.371, "b": 7.25, "c": 6.812}, "sites": [["Cd", "2a", 0, 0.163, 0], ["Cd", "2a", 0, 0.8217, 0.4838], ["Cd", "4b", 0.2439, 0.6624, 0.9828], ["Se", "2a", 0, 0.1649, 0.6116], ["S", "2a", 0, 0.8295, 0.1113], ["S", "4b", 0.2491, 0.3342, 0.1104]], "relaxed_in": "r²SCAN+rVV10", "starting_structure": "a calculated one from the Alexandria database"}, "values": {"refractive_index_at_long_wavelengths": 2.33, "electronic_permittivity": 5.43, "refractive_index_at_589_nm": 2.62, "refractive_index_at_589_nm_by_polarisation": {"along a": 2.62, "along b": 2.62, "along c": 2.64}, "birefringence_at_long_wavelengths": 0.011, "birefringence_at_589_nm": 0.02, "abbe_number": null, "onset_of_direct_absorption_at_1_per_μm_eV": 2.08, "onset_above_band_gap_eV": 0.04, "onset_of_direct_absorption_at_10_per_μm_eV": 3.39, "direct_absorption_at_589_nm_per_μm": 1.5, "efficiency_of_an_ideal_solar_cell_0.5_μm_thick_by_direct_absorption_percent": 20.6}, "measured": ["Measured on CdSe0.25S0.75 (alloy, P63mc): refractive index 2.32 (film, transmission)."], "ground_state": {"method": "r²SCAN+rVV10", "program": "dft", "energy_above_hull_meV_per_atom": 2, "magnetic_order": "none"}, "notes_on_the_results": {"notes": ["Every transition is moved up by 0.58 eV, which makes the least direct gap 2.04 eV, as in HSE06. That is also its band gap.", "The transition across r²SCAN+rVV10's least direct gap, at Γ, is allowed: its Kane energy 2|p|²/m is 5.86 eV, as a mean over polarisations (8.7 along a, 8.8 along b and 0.00 along c). That is summed over the 2 transitions within about 0.03 eV of the lowest. Another strong transition lies only 0.06 eV higher, and isn't counted.", "The polarisations' onsets lie close together: their spread, from where one reaches 1 per μm to where all do, is 0.05 eV.", "Up to 9 eV, the mean ε₂, smoothed, has peaks of 7.0 at 5.3 eV, 8.1 at 7.5 eV and 7.6 at 8.6 eV.", "Light of 589 nm lies above the direct gap, so the index there is the real part of a complex one, which we haven't tested and which can change fast with the wavelength. The mean index rises by 0.0652 from 656 to 486 nm, for an Abbe number of 24.9, which doesn't count, since the crystal absorbs at or near those wavelengths.", "Sunlight (AM1.5G) offers 13.6 mA/cm² above the band gap of 2.04 eV, of which a film 500 nm thick on a mirror, with no reflection at its front, absorbs 12.8. With only the radiative loss of a perfect absorber with that gap, a film's efficiency would be 20.6%."]}, "run_times": {"this_property": ["HSE06 single point (16 atoms, 32 k-points): 41 s on 16 vCPUs (AMD EPYC).", "r²SCAN+rVV10 single point with independent-particle optics, 2 runs (16 atoms, 48 k-points): 56 s (1 k-point for the optics, 25 empty bands) and 13 min (75 empty bands) on 4 vCPUs (AMD EPYC).", "Together these used 66 vCPU-minutes."]}}